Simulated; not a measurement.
{"film": "amorphous In–Ga oxide (In:Ga = 1:2)", "defect": "one added H", "method": "Plane-wave PAW DFT in VASP 6.6.1, with the potentials In_d, Ga_d_GW, Zn, O and H, at 450 eV, in a periodic amorphous cell of about 72 metal atoms, made self-consistent at the one k-point (¼, ¼, ¼). Each run begins with a rough one in PBEsol, which in a charged cell gives a BRMIX warning, as it starts from neutral atoms. Every run is a single point at a structure that r²SCAN relaxed in our DFT code, in a cell that a learned potential had quenched. A defect's structure is a minimum from a search about one site. It needn't be the lowest there, nor its charge the stable one. The cell has one defect for about 100 O, and a uniform background cancels any charge. Its O are matched to the perfect film's by the least movement, which also names any vacant site, and a distance from the defect is from the nearest of that site and its H. r²SCAN and LAK are meta-GGAs, and HSE06 is a screened hybrid. A shift is a core electron's binding energy, as XPS sees it, less its element's mean in the perfect cell. An initial-state shift has no hole, and is that of the depth of r²SCAN's 1s level, for the metals too. A shift with the hole comes from the cost in total energy of taking an electron from one atom's O 1s, In 3d, Ga 2p or Zn 2p shell and out of the cell, while the valence electrons relax, without spin, and the atoms and the other core electrons are held. That cost less the 1s level's depth is set against its mean over eight O, or two atoms of that metal, drawn at random from the perfect cell, and the difference is added to the initial-state shift. A defect's cell is aligned with the perfect one on the levels of the half of the atoms that lie furthest from the defect. The atoms described are any hydroxyl's O, the nearest metal to any H on metal and, where electrons are trapped, the nearby metal or pair of metals whose spheres gain most s electrons in r²SCAN. Beside an H, those must also match the metals that hold the electrons in our DFT code. If that leaves no O or no metal, the most changed one is added, which is that within 4 Å whose 1s level the defect moves most, up or down. In, Ga and Zn count as bonded to O within 2.65, 2.35 and 2.5 Å, and to H within 2.45, 2.2 and 2.25, and H to O within 1.3.", "film's_making": "The film is modelled by 8 cubic, periodic and stoichiometric cells of 180 atoms, with no surface and no hydrogen of their own. A learned potential cooled each from a melt, at 10 K/ps from 1,900 to 700 K, at no pressure. r²SCAN relaxed the cells to zero pressure, though a cube keeps a shear stress of about 1 GPa, and aged them: it put a vacancy (neutral, and +2) or a proton at each O, or a hydride beside each metal atom, relaxed, undid that and relaxed again, and kept any form that was over 0.04 eV lower with no O–O or metal–metal bond. A wider search can still find lower ones. A sputtered or ALD film isn't made so, and its structure may differ.", "known_errors": "An initial-state shift can have the wrong sign beside a defect: in our first 450 or so defects, r²SCAN's hole added 0.4 to 1.0 eV at a hydroxyl, and took 0.3 to 1.0 eV from a metal with trapped electrons, 0.2 ± 0.1 from a hydride's metal and 0.1 ± 0.2 from an O beside a vacancy. Beside a charged defect that was alone, with no free carriers, the shifts would be roughly 0.2 eV higher for each positive charge and lower for each negative one, which can be 100% of them, and that isn't added. The few drawn atoms leave the zero of the shifts with a hole unsure by about 0.04 eV, or 8% of a shift of 0.5 eV. In five defects' cells, a cutoff of 600 eV or four k-points moved r²SCAN's shifts by at most 0.01 eV, or 2% of their mean size. Between gases, such shifts were within about 5% of those of PySCF with all electrons, though each metal had only two or three gases. No larger cell was tried, and no second code has repeated a film.", "lab_check": "Against hydroxyls' measured O 1s shifts in eight crystalline hydroxides and oxyhydroxides, r²SCAN's were 14% (0.16 eV) off on average, mostly too small, which passes our bar of 25%. LAK's and HSE06's were 12% off. In amorphous InGaZnO₄, ZnGa₂O₄ and ZnAl₂O₄, seven separations of O 1s from a metal's line, less the same in that metal's own oxide, were 92% (0.23 eV) off in r²SCAN, which misses that bar, though the sources themselves scatter by 0.1 to 0.3 eV. The shifts of metal–metal bonds in GaSe and InSe had the right sign and were 33% too small, but are too few for a test. No shift at a vacancy or a hydride was checked.", "series": "XPS shifts: added H atoms in amorphous In–Ga oxide (In:Ga = 1:2)", "cell": {"name": "cell 4, site 116", "atoms_with_no_defect": "In24 Ga48 O108", "side_Å": 13.1, "film's_density_g/cm³": 5.82}, "charge": "−1", "hydrogen_is": "H on metal", "atoms_within_4_Å_of_the_defect_or_described_below,_by_their_numbers_in_this_cell,_xyz_in_Å": "H 180: 0.00 0.00 0.00; In 22: -1.31 1.25 -0.12; In 18: -0.01 -1.70 0.74; O 171: 1.82 0.67 -1.20; O 158: -1.71 -1.74 -0.60; O 116: -0.71 1.61 1.88; Ga 40: 1.47 -0.98 -1.97; O 95: 2.16 -0.57 1.67; O 121: 1.49 -2.31 -0.66; O 117: -1.53 0.73 -2.35; O 109: -0.03 2.81 -0.89; O 79: -0.71 -1.12 2.69; Ga 31: 2.89 0.72 0.48; Ga 36: -1.63 -1.11 -2.33; Ga 25: 1.35 2.28 -1.98; O 128: 2.10 2.47 0.70; O 129: 0.02 -1.75 -2.88; Ga 69: 0.75 2.71 1.95; Ga 24: -0.17 0.56 3.42; O 102: -3.14 -0.37 1.49; O 91: -3.23 1.85 -0.39; O 143: -0.15 -3.54 1.79", "about_this_form": ["This form came from a search for H on metal, which usually isn't the lowest at this charge: in r²SCAN a hydroxyl beside a metal–metal bond is often lower.", "The film doesn't go back once this defect is undone, so its changes include a lasting rearrangement."], "atoms": [{"line": "O 1s of atom 158", "is": "the most changed O within 4 Å", "neighbours_(and_how_many_O_each_metal_has)": "Ga at 1.84 Å (4 O), In at 2.10 Å (6 O), In at 2.16 Å (5 O)", "from_the_defect_Å": 2.51, "in_the_perfect_film": "Ga at 1.93 Å (4 O), In at 2.17 Å (5 O), In at 2.25 Å (5 O), In at 2.37 Å (6 O)", "moved_from_there_Å": 0.74, "initial-state_shift_in_r²SCAN_eV": -0.27, "of_which_the_change_from_the_perfect_film_eV": -1.01, "shift_with_the_hole_eV": {"r²SCAN": -0.32, "LAK": -0.31, "HSE06": -0.33}}, {"line": "In 3d of atom 22", "is": "the nearest metal to an H on metal", "neighbours": "O at 2.04, 2.12, 2.15 and 2.30 Å; H at 1.81 Å; nearest metal Ga at 3.25 Å", "from_the_defect_Å": 1.81, "in_the_perfect_film": "O at 2.05, 2.09, 2.14, 2.25 and 2.25 Å; nearest metal Ga at 3.04 Å", "moved_from_there_Å": 0.23, "initial-state_shift_in_r²SCAN_eV": 0.26, "of_which_the_change_from_the_perfect_film_eV": 0.02, "shift_with_the_hole_eV": {"r²SCAN": 0.08, "LAK": 0.09, "HSE06": 0.09}}], "other_atoms_within_4_Å": {"columns": "the atom (and its neighbours), its distance from the defect in Å, its initial-state shift in r²SCAN, and the change in that from the perfect film, in eV", "rows": ["In 18 (5 O and 1 H, was 5 O) 1.86 0.24 -0.29", "O 171 (Ga3) 2.28 0.22 -0.33", "O 116 (InGa2) 2.58 -0.29 -0.35", "Ga 40 (4 O) 2.64 0.10 -0.08", "O 95 (In2Ga2) 2.79 0.23 -0.33", "O 121 (In3Ga, was In2Ga) 2.83 -0.01 -0.04", "O 117 (InGa2) 2.90 0.06 -0.07", "O 109 (InGa2) 2.94 0.00 -0.01", "O 79 (In3Ga) 3.00 0.03 -0.01", "Ga 31 (5 O) 3.01 0.12 -0.11", "Ga 36 (4 O) 3.05 -0.22 -0.34", "Ga 25 (4 O) 3.31 0.29 -0.24", "O 128 (Ga3) 3.31 -0.15 -0.21", "O 129 (InGa2) 3.38 0.46 -0.19", "Ga 69 (4 O) 3.42 -0.25 -0.15", "Ga 24 (5 O) 3.47 -0.11 -0.06", "O 102 (In3) 3.49 -0.47 0.06", "O 91 (In2Ga) 3.75 0.00 0.10", "O 143 (In2Ga) 3.97 0.02 0.02"]}, "initial-state_shifts_in_r²SCAN_of_the_cell's_108_O": {"mean_change_from_the_perfect_film_of_the_13_within_4_Å_eV": -0.18, "greatest_eV": {"here": 0.92, "at_the_same_sites_in_the_perfect_film": 0.87}, "number_over_+0.8_eV": {"here": 2, "at_the_same_sites_in_the_perfect_film": 2}}, "rough_addition_to_the_shifts_beside_the_defect_if_it_were_alone,_with_no_background_or_free_carriers,_as_a_point_charge_in_the_film's_calculated_static_permittivity_eV": -0.2, "mean_seconds_for_one_hole_on_16_vCPUs,_with_the_last_two_starting_from_r²SCAN's_orbitals": {"the start in PBEsol": 416, "r²SCAN": 510, "LAK": 740, "HSE06": 3390}, "run_times": ["r²SCAN ground state, with core levels and field gradients, in VASP, 2 runs (180 to 181 atoms): 738 to 778 s each on 16 vCPUs (AMD EPYC, Intel Xeon).", "single points with a core hole in r²SCAN, then LAK, then HSE06, in VASP, 2 runs (181 atoms): 4,066 to 6,047 s each on 16 vCPUs (AMD EPYC).", "LAK ground state, with core levels and field gradients, in VASP (181 atoms): 842 s on 16 vCPUs (AMD EPYC).", "HSE06 ground state, with core levels and field gradients, in VASP (181 atoms): 3,193 s on 16 vCPUs (Intel Xeon)."]}